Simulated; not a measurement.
{"formula": "K3NbO(HF2)F5", "space_group": "C2/c", "property": "electronic permittivity and Born charges", "method": {"name": "HSE06 perturbation theory, with the ions held, on the structure from r²SCAN", "program": "dft", "known_error": "In our tests of HSE06 on 19 crystals without moments, the electronic permittivity was typically 2% from the measured one, and at worst 35% too low, but no tested crystal was molecular or hydrogen-bonded."}, "notes": ["The indices and the reflectance, at normal incidence, hold well below the gap and above the vibrations, and the polarisability is by Clausius and Mossotti's relation. A single permittivity is a mean over directions, and the single index and the reflectance follow from the mean electronic permittivity. The principal indices are listed lowest first, and the birefringence is their spread.", "Tensors have x along a and y in the plane of a and b, and a Born tensor is that of the atom at its site's listed position, with a row for each direction of the field. An element's sites are numbered in the structure's order.", "The remaining notes are on the crystal's structure and ground state.", "In a wide-gap oxide of Ti, V, Nb, Ta, Mo or W, the gap in r²SCAN is typically 0 to 15% below the measured edge of absorption, by our tests."], "caution": "Some of these results are doubtful; see the notes after them.", "values": {"electronic_permittivity": 2.01, "refractive_index": 1.42, "principal_refractive_indices": [1.397, 1.416, 1.444], "birefringence": 0.048, "reflectance_below_the_gap": 0.03, "electronic_polarisability_Å3_per_formula_unit": 12.5, "electronic_permittivity_tensor": [[2.0, 0, 0.01], [0, 2.09, 0], [0.01, 0, 1.95]], "born_charges_e": [{"site": "K1", "mean": 1.22, "tensor": [[1.26, 0, -0.05], [0, 1.22, 0], [0.01, 0, 1.18]]}, {"site": "K2", "mean": 1.2, "tensor": [[1.23, 0, 0.02], [-0.14, 1.2, 0.03], [0, 0.01, 1.16]]}, {"site": "Nb", "mean": 4.57, "tensor": [[4.41, 0, 0.14], [0, 4.81, 0], [0.09, 0, 4.49]]}, {"site": "O", "mean": -1.43, "tensor": [[-0.88, 0, 0], [0, -2.59, 0], [-0.01, 0, -0.83]]}, {"site": "H", "mean": 0.92, "tensor": [[1.98, -0.22, -0.01], [-0.21, 0.44, -0.01], [-0.01, 0.01, 0.36]]}, {"site": "F1", "mean": -1.2, "tensor": [[-0.88, 0, -0.04], [0, -1.96, 0], [-0.02, 0, -0.75]]}, {"site": "F2", "mean": -1.11, "tensor": [[-0.76, 0.03, 0.23], [0.04, -0.68, -0.2], [0.23, -0.17, -1.88]]}, {"site": "F3", "mean": -1.05, "tensor": [[-1.55, -0.08, -0.01], [-0.07, -0.82, -0.02], [-0.01, -0.01, -0.78]]}, {"site": "F4", "mean": -1.09, "tensor": [[-1.87, 0.18, -0.26], [0.29, -0.66, 0.05], [-0.26, 0.03, -0.73]]}]}, "structure": {"cell": {"a": 8.86, "b": 13.758, "c": 6.832, "beta": 92.94}, "sites": [["K", "4e", 0, 0.1459, 0.25], ["K", "8f", 0.2224, 0.3965, 0.2183], ["Nb", "4e", 0, 0.6707, 0.25], ["O", "4e", 0, 0.5438, 0.25], ["H", "4a", 0, 0, 0], ["F", "4e", 0, 0.822, 0.25], ["F", "8f", 0.0341, 0.3128, 0.4691], ["F", "8f", 0.1267, 0.0111, 0.4994], ["F", "8f", 0.2166, 0.3114, 0.8133]], "relaxed_in": "r²SCAN", "starting_structure": "a calculated one from the Materials Project"}, "ground_state": {"method": "r²SCAN", "program": "dft", "energy_above_hull_meV_per_atom": 16, "magnetic_order": "none"}, "notes_on_the_results": {"notes": ["The structure's stability wasn't tested in HSE06. In r²SCAN a vibration at Γ is imaginary, at 46i cm⁻¹."]}, "run_times": {"this_property": ["HSE06 single point (26 atoms, 8 k-points): 17 s on 16 vCPUs (AMD EPYC).", "HSE06 DFPT permittivity and Born charges with their ground state (26 atoms, 8 k-points, further k-points of its own for the field's response): 62 s on 16 vCPUs (AMD EPYC).", "Together these used 21 vCPU-minutes."]}}